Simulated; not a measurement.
{"formula": "RbAgF4", "space_group": "I4/mcm", "property": "electric field gradients and quadrupole couplings", "method": {"name": "r²SCAN", "program": "dft", "known_error": "In our tests on 74 crystals, 83 quadrupole couplings of various elements lay typically 10% from the measured ones, and within 25% four times in five, though small ones can be far off."}, "notes": ["The gradients are for atoms at rest. Vzz is the tensor's principal value of largest size. A coupling is the size of eQVzz/h, for the isotope's tabulated quadrupole moment Q (Stone, IAEA, INDC(NDS)-0833, 2021).", "The remaining notes are on the crystal's structure and ground state.", "In our tests on oxides and fluorides of Cu or Ag that is beyond divalent, the gap in r²SCAN was typically 45 to 65% narrower than HSE06's, which may itself be too wide."], "values": {"sites": {"Rb": {"Vzz_1e21_V_per_m2": -2.75, "asymmetry": 0.0, "Vzz_axis": "along c", "isotope": "87Rb", "quadrupole_coupling_size_MHz": 8.89, "highest_NQR_line_MHz": 4.44}, "Ag": {"Vzz_1e21_V_per_m2": -18.2, "asymmetry": 0.09}, "F": {"Vzz_1e21_V_per_m2": 21.5, "asymmetry": 0.02}}}, "structure": {"cell": {"a": 5.984, "c": 12.238}, "sites": [["Rb", "4a", 0, 0, 0.25], ["Ag", "4d", 0, 0.5, 0], ["F", "16l", 0.1626, 0.6626, 0.1094]], "relaxed_in": "r²SCAN", "starting_structure": "a calculated one, made by putting other elements into a structure from the Materials Project or the Crystallography Open Database and relaxing it with the learned potential PET-OMat"}, "ground_state": {"method": "r²SCAN", "program": "dft", "energy_above_hull_meV_per_atom": 9, "magnetic_order": "none"}, "notes_on_the_results": {"notes": ["The remaining notes are on the crystal's structure and ground state.", "The crystal lies 9 meV per atom above another structure of this formula, one built by analogy with a form of RbMnF₄, in space group P2_1/c."]}, "run_times": {"this_property": ["r²SCAN single point with electric field gradients (12 atoms, 200 k-points): 6 s on 4 vCPUs (AMD EPYC)."]}}